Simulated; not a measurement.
{"formula": "SrNiIrB2", "space_group": "I-4m2", "property": "Mössbauer parameters", "of": {"nucleus": "193Ir"}, "method": {"name": "r²SCAN", "program": "dft", "known_error": "These runs use's own PAW data, which differ from the ground state's."}, "notes": ["Spin–orbit coupling is left out, which can move the gradients at and beside Ir. In our tests it moved some heavy elements' by next to nothing, and Bi's in Bi₂Se₃ by over half."], "structure": {"cell": {"a": 3.688, "c": 10.97}, "sites": [["Sr", "2a", 0, 0, 0], ["Ni", "2c", 0, 0.5, 0.25], ["Ir", "2d", 0, 0.5, 0.75], ["B", "4e", 0, 0, 0.3356]], "relaxed_in": "r²SCAN", "starting_structure": "a calculated one from the Alexandria database"}, "values": {"sites": {"Ir": {"isomer_shift_mm_per_s": 1.18, "quadrupole_splitting_mm_per_s": 2.97, "Vzz_1e21_V_per_m2": 19.2, "asymmetry": 0, "Vzz_axis": "along c"}}}, "ground_state": {"method": "r²SCAN", "program": "dft", "energy_above_hull_meV_per_atom": 83, "magnetic_order": "none"}, "notes_on_the_results": {"notes": ["The parameters are for atoms at rest. Velocities are for the γ ray of 73 keV. The splitting has the sign of eQVzz, for the ground level's tabulated quadrupole moment Q of +751 mb (Stone, IAEA, INDC(NDS)-0833, 2021).", "By Löwdin's projections in the DFT code, Ir's d orbitals hold 7.79 electrons, and dxy + dx²−y² − (dxz + dyz)/2 − dz² is −0.22, with z along the axis of Vzz. These counts move charge from anions to cations, so they compare only between sites with like neighbours, and to about 0.03 electron. A positive imbalance makes Vzz more positive, but uneven p orbitals, which aren't counted, often outweigh it.", "The isomer shift is against Ir metal, from the density at the nucleus by a straight line that is fitted to the measured shifts of 7 sites. So few sites make the known error itself unsure, and five of them are complex ions, which we calculated in salts of our own choice."]}, "run_times": {"this_property": ["r²SCAN single point with electric field gradients (5 atoms, 6,561 k-points): 1.9 min on 4 vCPUs (Intel Xeon).", "r²SCAN single point with electric field gradients on a coarser k-mesh as a check (5 atoms, 2,304 k-points): 31 s on 4 vCPUs (Intel Xeon).", "r²SCAN single point (5 atoms, 1,200 k-points): 24 s on 4 vCPUs (Intel Xeon).", "Together these used 11 vCPU-minutes."]}}